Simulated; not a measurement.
{"formula": "Rb2AgIrCl6", "space_group": "Fm-3m", "property": "Bader charges", "method": {"name": "r²SCAN+rVV10, with Bader's analysis of the density", "program": "our DFT code", "known_error": "In our tests on over 100 crystals, our DFT code's and VASP's mean charges of an element differed by 0.01 e in the median, and by about 0.3 e at most, in perchlorates, where our DFT code's match a calculation with all the electrons."}, "notes": ["A Bader charge is not an oxidation state: in a salt it's usually smaller, and in an alloy it also counts how the atoms share the space.", "Our own script averages the atoms' charges, and gives any maximum of the density on a bond between two like atoms of a non-metal or metalloid to those atoms.", "The values leave out spin–orbit coupling.", "The remaining notes are on the crystal's structure and ground state.", "r²SCAN+rVV10 puts Cu's and Ag's filled d levels too high, so such a compound's gap is typically 1 to 2 eV too narrow, and can close.", "With spin–orbit coupling a gap in r²SCAN+rVV10 is usually too narrow, so it needn't be nearer the real one than the gap without."], "values": {"mean_charges_e": {"Rb": 0.88, "Ag": 0.72, "Ir": 1.02, "Cl": -0.58}, "mean_basin_volumes_Å3": {"Rb": 27.2, "Ag": 17.3, "Ir": 14.9, "Cl": 27.2}}, "structure": {"cell": {"a": 9.998}, "sites": [["Rb", "8c", 0.25, 0.25, 0.25], ["Ag", "4a", 0, 0, 0], ["Ir", "4b", 0.5, 0.5, 0.5], ["Cl", "24e", 0.2639, 0, 0]], "relaxed_in": "r²SCAN+rVV10", "starting_structure": "a calculated one from the Alexandria database"}, "ground_state": {"method": "r²SCAN+rVV10", "program": "our DFT code", "energy_above_hull_meV_per_atom": 0, "magnetic_order": "none"}, "run_times": {"this_property": ["Our DFT code, r²SCAN+rVV10 single point with Bader charges (10 atoms, 6×6×6 k-mesh): 12 s on 4 vCPUs (AMD EPYC)."]}}